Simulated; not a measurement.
{"material": "amorphous SiO₂/largely crystalline HfO₂ with an oxide layer of 50% Tb and 50% Ti", "family": "dipole layers between amorphous silica and largely crystalline hafnia", "design": {"dopant": "Tb", "codopant": "Ti", "share": 50}, "added_cations_1e14_per_cm2": {"Tb": 3.63, "Ti": 3.63}, "method": "Learned potentials made this structure. NEP89 quenched the two films, and PET-MAD relaxed them, and then, with every mass set to 25 u, melted the middle of the stack at 5000 K, held it at 3200 K for 4.5 ps, cooled it to 1400 K in 9 ps and then to 100 K, and relaxed it. r²SCAN in our DFT code at 500 eV (PAW, Γ point, dipole correction) then relaxed it for up to 12 steps, towards 0.12 eV/Å. Atoms tagged 0 stayed where the potentials put them, and those tagged 2 moved as one body. The undoped stacks' and crystalline oxides' values were calculated beforehand in our DFT code, with the same PAW files. A threshold shift is the vacuum step of a blank, which is the same stack with a layer of HfO₂, less this stack's. The learned potential is poor for open 4f shells, so it melted Y in place of Tb, and only the DFT relaxation tells the two apart. There Tb is trivalent, with its 4f electrons held in the core, so their levels are left out of the gap.", "check_against_measurements": "This method missed its check: for six elements, differences between mean shifts were 0.32 V off, where 0.25 was allowed and predicting no change gives 0.44. That supports a large change's direction, and not its size. The other quantities are unchecked. No measured shift was compared for Tb. Measured with Ti alone, in other stacks: about +0.25 V for 1 nm of its oxide (Maeng et al., Applied Physics Letters 96, 082905, 2010).", "limits": "There is no silicon channel, gate metal or fixed charge, and the layer was put at the interface by hand. The potentials have no explicit long-range electrostatics. PET-MAD's energies favour large dipoles more than r²SCAN's do, so it probably exaggerates differences between layers. The slab's free faces can set its gap. The melt's height is fixed by an assumed volume for each oxide, which the added thickness mostly repeats.", "note": "This is one small glass. Its step scatters from glass to glass by 0.6 to 1.2 V, depending on the layer, so only the mean of many is a prediction. A state's shares are as our DFT code divides it among the atoms, and another division would give other shares.", "caution": "Some of these results are doubtful; see the notes after them.", "zero_of_the_shifts": "The blank only adds HfO₂ to HfO₂, which should shift nothing, yet its vacuum step lies 0.26 ± 0.05 V from that of the stack with no layer, for an unknown cause. So the zero of these shifts is unsure by about that much, and those from the blank were mostly more negative than the measured ones. This layer's mean shift is negative from the blank and positive from the stack with no layer, so the calculation doesn't show which way it moves a threshold.", "threshold_shift_of_all_cells_V": {"mean": -0.234, "standard_error": 0.068, "cells": 128, "mean_from_the_stack_with_no_layer": 0.031}, "r2SCAN": {"vacuum_step_hafnia_less_silica_eV": -0.972, "slab_gap_eV": 3.362, "highest_filled_state_shares": {"O": 0.92, "Si": 0.0, "Hf": 0.02, "Ti": 0.02, "Tb": 0.04}, "lowest_empty_state_shares": {"O": 0.17, "Si": 0.0, "Hf": 0.02, "Ti": 0.8, "Tb": 0.0}, "threshold_shift_V": -0.577, "largest_force_left_eV_per_angstrom": 0.183, "dopants": {"Tb": {"effective_coordination_number": 5.35, "oxygen_bond_angstrom": 2.258, "share_of_its_oxygens_on_Si": 0.22, "share_of_its_oxygens_on_Hf": 0.5}, "Ti": {"effective_coordination_number": 3.69, "oxygen_bond_angstrom": 1.83, "share_of_its_oxygens_on_Si": 0.4, "share_of_its_oxygens_on_Hf": 0.27}}, "Si_O_Si_bridges": 43, "oxygens_on_one_Si": 10, "O_O_bonds": 0}, "structure_from_the_learned_potentials": {"cell_angstrom": [10.5, 10.5, 29.0], "elements": "O O Si O O O O O O O Si O O O Si Si O O Si Si O O Si Si O O Si O Si Si O Si Si Si Si Si O Si Si O Si O Si O O O O O Si O O O O O O Si O O O O O O O Si O O Si O O O O O Hf O O Hf O O O O O Hf Hf Hf O Hf O O O O Hf O O O Hf O O Hf Hf O O O O O O O Hf O O O Hf Hf Hf O O O O O O O O Hf O O O Hf Hf Hf O Hf O Hf O O Hf O O O O Hf Hf Hf O O Ti Ti Tb O O O O Ti Ti O O O Tb O O O O O O Tb O Tb", "tags": "0101110100101101000010010111110001110000000001010000111101111101111110002112122122111122222122111122112112122111211221212211211212222112112212211111111111111111111111", "positions_angstrom": [[8.918, 8.432, 8.29], [4.498, 5.027, 14.477], [9.775, 1.052, 7.056], [7.94, 10.113, 10.002], [9.844, 8.429, 10.742], [5.724, 0.495, 10.958], [4.837, 8.443, 7.888], [0.981, 4.777, 11.999], [6.283, 1.078, 8.504], [0.777, 1.049, 6.469], [5.598, 10.442, 12.475], [5.702, 6.305, 5.46], [0.332, 0.348, 10.914], [5.046, 6.688, 9.909], [7.134, 6.383, 6.332], [0.113, 9.469, 11.691], [3.78, 4.45, 5.205], [2.109, 9.531, 5.344], [1.842, 8.138, 6.186], [5.511, 2.351, 7.858], [7.04, 9.78, 12.914], [2.535, 3.349, 7.159], [4.111, 5.93, 5.856], [8.019, 3.834, 10.36], [6.579, 3.515, 7.636], [8.229, 9.409, 15.259], [0.481, 1.468, 9.779], [4.38, 9.304, 12.293], [8.349, 10.148, 13.826], [8.505, 8.603, 9.834], [4.159, 5.885, 7.48], [8.142, 3.76, 7.358], [2.794, 3.078, 8.728], [8.35, 2.563, 15.026], [2.566, 4.519, 11.579], [10.432, 3.532, 11.864], [8.94, 2.442, 6.757], [2.239, 0.499, 6.042], [9.228, 8.556, 6.7], [8.087, 7.658, 5.93], [5.133, 6.892, 8.323], [8.111, 5.044, 6.333], [3.501, 2.99, 5.894], [4.367, 2.756, 8.927], [4.866, 2.257, 6.384], [0.076, 2.884, 10.386], [2.849, 6.98, 5.537], [6.811, 4.884, 10.536], [3.508, 9.333, 8.218], [3.264, 0.193, 7.324], [6.653, 6.576, 7.874], [2.259, 8.384, 7.755], [7.479, 7.5, 10.386], [3.288, 5.871, 12.057], [6.017, 6.566, 12.414], [3.046, 9.674, 11.418], [0.204, 7.961, 6.242], [2.578, 4.174, 9.961], [7.583, 2.27, 10.431], [6.912, 10.324, 18.037], [2.737, 0.724, 11.712], [9.756, 9.683, 13.067], [8.663, 4.085, 8.868], [6.924, 0.862, 9.976], [3.311, 9.501, 9.823], [8.914, 4.093, 11.729], [6.366, 6.416, 10.86], [1.918, 1.758, 9.111], [8.48, 2.125, 16.599], [9.102, 10.183, 6.447], [2.8, 1.732, 5.112], [9.939, 0.973, 8.676], [10.371, 8.0, 23.462], [5.16, 7.764, 20.041], [6.491, 2.247, 18.887], [6.87, 2.752, 23.464], [1.624, 5.192, 20.278], [1.623, 4.046, 23.836], [3.37, 1.277, 22.075], [10.356, 0.265, 18.373], [10.369, 9.252, 21.878], [3.37, 2.751, 23.462], [5.068, 1.053, 18.077], [10.318, 9.084, 19.653], [3.169, 10.418, 17.98], [8.645, 6.482, 18.485], [8.621, 1.607, 23.888], [3.37, 6.528, 22.076], [6.872, 6.527, 22.076], [8.619, 9.296, 23.836], [8.621, 5.415, 22.363], [10.04, 7.884, 18.041], [10.371, 6.53, 22.072], [1.619, 1.605, 23.886], [1.711, 1.295, 18.701], [6.837, 5.252, 18.362], [8.774, 5.516, 16.505], [0.024, 3.916, 19.785], [3.371, 8.001, 23.463], [5.12, 1.605, 23.888], [1.703, 10.452, 20.225], [1.301, 5.433, 15.856], [10.37, 1.278, 22.076], [0.647, 2.878, 17.827], [5.084, 10.366, 20.077], [5.121, 6.855, 23.888], [5.1, 6.418, 18.568], [6.87, 9.251, 21.88], [10.37, 4.002, 21.882], [9.429, 6.372, 14.016], [6.845, 9.072, 19.734], [8.456, 1.166, 18.378], [6.872, 8.0, 23.463], [6.831, 6.879, 15.189], [5.342, 9.221, 15.836], [5.116, 4.046, 23.837], [8.617, 4.047, 23.838], [3.442, 5.292, 18.249], [6.871, 1.278, 22.076], [3.611, 2.331, 18.78], [8.623, 6.855, 23.888], [5.12, 0.165, 22.363], [8.685, 5.196, 20.213], [8.843, 2.746, 19.579], [3.37, 4.001, 21.878], [3.221, 4.018, 19.789], [7.041, 3.902, 19.794], [1.619, 0.165, 22.361], [5.115, 4.906, 20.207], [5.12, 5.415, 22.364], [5.12, 9.295, 23.836], [8.619, 0.166, 22.363], [6.87, 4.0, 21.88], [10.406, 5.305, 18.309], [3.386, 9.032, 19.648], [1.618, 9.296, 23.834], [8.367, 1.263, 14.064], [1.556, 2.644, 20.189], [3.371, 9.25, 21.879], [10.371, 2.751, 23.464], [10.433, 4.238, 16.494], [1.62, 5.416, 22.364], [1.619, 6.855, 23.888], [7.13, 3.618, 14.692], [4.435, 6.411, 13.441], [2.171, 1.75, 13.077], [4.993, 2.9, 14.557], [3.101, 3.31, 12.598], [3.339, 7.631, 14.26], [0.443, 2.382, 12.892], [4.972, 1.749, 16.33], [6.863, 8.484, 16.106], [8.094, 5.59, 14.784], [3.735, 7.862, 17.933], [5.191, 1.126, 13.437], [9.603, 3.586, 14.798], [1.652, 6.882, 17.701], [8.495, 10.442, 20.17], [8.514, 7.901, 19.994], [1.651, 8.895, 11.993], [1.453, 8.247, 15.957], [2.498, 0.962, 14.615], [6.864, 7.717, 17.926], [3.198, 9.481, 15.634], [1.611, 8.042, 19.635], [1.15, 6.959, 14.295]]}, "structure_after_r2SCAN": {"cell_angstrom": [10.5, 10.5, 29.0], "elements": "O O Si O O O O O O O Si O O O Si Si O O Si Si O O Si Si O O Si O Si Si O Si Si Si Si Si O Si Si O Si O Si O O O O O Si O O O O O O Si O O O O O O O Si O O Si O O O O O Hf O O Hf O O O O O Hf Hf Hf O Hf O O O O Hf O O O Hf O O Hf Hf O O O O O O O Hf O O O Hf Hf Hf O O O O O O O O Hf O O O Hf Hf Hf O Hf O Hf O O Hf O O O O Hf Hf Hf O O Ti Ti Tb O O O O Ti Ti O O O Tb O O O O O O Tb O Tb", "tags": "0101110100101101000010010111110001110000000001010000111101111101111110002112122122111122222122111122112112122111211221212211211212222112112212211111111111111111111111", "positions_angstrom": [[8.918, 8.432, 8.29], [4.544, 5.445, 14.479], [9.775, 1.052, 7.056], [7.806, 10.021, 10.039], [9.841, 8.496, 10.734], [5.63, 0.652, 10.922], [4.837, 8.443, 7.888], [1.034, 4.908, 11.964], [6.283, 1.078, 8.504], [0.777, 1.049, 6.469], [5.374, 10.628, 12.425], [5.702, 6.305, 5.46], [0.296, 0.446, 10.885], [5.11, 6.676, 9.92], [7.134, 6.383, 6.332], [0.015, 9.609, 11.665], [3.78, 4.45, 5.205], [2.109, 9.531, 5.344], [1.842, 8.138, 6.186], [5.511, 2.351, 7.858], [6.803, 10.04, 12.963], [2.535, 3.349, 7.159], [4.111, 5.93, 5.856], [8.062, 3.782, 10.353], [6.579, 3.515, 7.636], [8.132, 10.036, 15.19], [0.466, 1.557, 9.758], [4.311, 9.349, 12.235], [8.209, 10.516, 13.659], [8.497, 8.567, 9.827], [4.159, 5.885, 7.48], [8.142, 3.76, 7.358], [2.794, 3.078, 8.728], [8.334, 3.007, 14.433], [2.622, 4.669, 11.508], [10.517, 3.612, 11.863], [8.94, 2.442, 6.757], [2.239, 0.499, 6.042], [9.228, 8.556, 6.7], [8.087, 7.658, 5.93], [5.133, 6.892, 8.323], [8.111, 5.044, 6.333], [3.501, 2.99, 5.894], [4.367, 2.756, 8.927], [4.866, 2.257, 6.384], [0.106, 2.994, 10.337], [2.849, 6.98, 5.537], [6.777, 4.757, 10.536], [3.508, 9.333, 8.218], [3.264, 0.193, 7.324], [6.653, 6.576, 7.874], [2.259, 8.384, 7.755], [7.591, 7.352, 10.343], [3.312, 6.061, 11.956], [6.206, 6.493, 12.413], [2.954, 9.693, 11.373], [0.204, 7.961, 6.242], [2.595, 4.237, 9.912], [7.685, 2.2, 10.432], [6.82, 10.614, 17.501], [2.707, 0.756, 11.565], [9.562, 9.917, 12.944], [8.663, 4.085, 8.868], [6.903, 0.855, 9.977], [3.263, 9.439, 9.811], [8.977, 4.13, 11.668], [6.443, 6.322, 10.822], [1.917, 1.769, 9.097], [8.425, 2.68, 16.048], [9.102, 10.183, 6.447], [2.8, 1.732, 5.112], [9.939, 0.973, 8.676], [10.147, 8.317, 22.899], [4.902, 8.06, 19.496], [6.311, 2.48, 18.349], [6.647, 3.069, 22.901], [1.408, 5.508, 19.679], [1.4, 4.362, 23.273], [3.147, 1.594, 21.511], [10.151, 0.584, 17.822], [10.146, 9.568, 21.315], [3.147, 3.068, 22.899], [4.892, 1.314, 17.388], [10.087, 9.406, 19.102], [2.945, 10.724, 17.482], [8.385, 6.801, 17.939], [8.397, 1.923, 23.325], [3.147, 6.845, 21.513], [6.648, 6.844, 21.513], [8.396, 9.612, 23.273], [8.398, 5.732, 21.8], [9.798, 8.185, 17.526], [10.148, 6.846, 21.509], [1.396, 1.921, 23.323], [1.515, 1.623, 18.162], [6.591, 5.548, 17.789], [8.487, 5.875, 15.879], [-0.191, 4.223, 19.242], [3.147, 8.318, 22.9], [4.897, 1.922, 23.325], [1.481, 10.776, 19.678], [1.077, 5.603, 15.384], [10.147, 1.595, 21.512], [0.433, 3.216, 17.332], [4.884, 10.668, 19.5], [4.898, 7.172, 23.325], [4.861, 6.71, 18.023], [6.646, 9.567, 21.316], [10.146, 4.319, 21.319], [9.156, 6.842, 13.493], [6.626, 9.397, 19.223], [8.3, 1.515, 17.81], [6.648, 8.317, 22.9], [6.56, 7.656, 14.798], [5.101, 10.082, 15.807], [4.893, 4.362, 23.274], [8.394, 4.364, 23.275], [3.228, 5.573, 17.699], [6.647, 1.595, 21.513], [3.422, 2.597, 18.214], [8.4, 7.171, 23.325], [4.897, 0.481, 21.8], [8.425, 5.504, 19.657], [8.628, 3.067, 19.03], [3.147, 4.318, 21.315], [3.016, 4.286, 19.222], [6.803, 4.182, 19.22], [1.396, 0.482, 21.798], [4.895, 5.206, 19.645], [4.897, 5.732, 21.801], [4.896, 9.612, 23.273], [8.396, 0.483, 21.8], [6.647, 4.317, 21.317], [10.094, 5.604, 17.763], [3.159, 9.349, 19.117], [1.395, 9.612, 23.271], [8.177, 1.646, 13.568], [1.354, 2.954, 19.656], [3.147, 9.566, 21.316], [10.147, 3.068, 22.901], [10.124, 4.507, 15.983], [1.396, 5.732, 21.801], [1.396, 7.172, 23.325], [7.189, 4.117, 14.06], [4.452, 6.716, 13.334], [2.442, 1.811, 13.012], [5.107, 3.376, 14.047], [3.272, 3.521, 12.5], [3.252, 7.802, 14.083], [0.741, 2.432, 12.709], [4.985, 2.452, 15.891], [6.618, 9.173, 15.874], [7.718, 6.256, 14.209], [3.471, 8.161, 17.363], [4.716, 1.31, 13.267], [9.718, 3.791, 14.152], [1.381, 7.06, 17.255], [8.294, 10.78, 19.618], [8.284, 8.21, 19.472], [1.543, 8.977, 12.003], [1.126, 8.346, 15.472], [2.265, 0.973, 14.524], [6.596, 8.067, 17.466], [2.924, 9.555, 15.434], [1.384, 8.367, 19.11], [1.021, 7.073, 13.791]]}, "notes_on_the_results": {"known_limit": "Where our DFT code holds a lanthanide's 4f shell in the core, it uses pslibrary's PAW files with an added f projector. That projector was set by agreement with VASP, so a repeat in VASP isn't wholly independent. "}, "run_times": ["melt and quench of 2 cells with the learned potential PET-MAD, 64 runs (166 atoms): 2,041 to 7,983 s each on 4 vCPUs (AMD EPYC, Intel Xeon).", "r²SCAN relaxation in our DFT code, 128 runs (166 atoms): 125 to 1,268 s each on 16 vCPUs (AMD EPYC, Intel Xeon).", "HSE06 single point in our DFT code, 4 runs (166 atoms): 578 to 921 s each on 16 vCPUs (AMD EPYC, Intel Xeon)."]}